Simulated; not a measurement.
{"formula": "NbRhCu4", "space_group": "F-43m", "property": "relaxed structure and formation energy", "method": {"name": "r²SCAN", "program": "dft", "known_error": "On alloys and other crystals with few anions or none in our tests, it missed measured formation enthalpies by 0.05 eV per atom and volumes by 1.5% on average. Its competing phases and elements may have used any of our builds. Put on one zero, their energies agreed within 0.13 meV per atom in nine of ten, but about one magnetic run in fifty ended in another state."}, "notes": ["A learned potential took the relaxation's first steps, and DFT finished it. No distortion of lower symmetry was looked for, except any that an order of spins or orbitals brings, so the crystal may be unstable against one.", "The hull is built from a list of measured and predicted phases of these elements, in the same method. Most of those were relaxed by a learned potential and then loosely by DFT, which in a few left the potential's cell as it was.", "In our tests the cohesive energies of 22 transition metals missed by 0.4 eV per atom on average, and a compound carries its elements' errors in proportion.", "The states at the Fermi level are averaged over about 0.1 eV.", "The formation energy is relative to bcc Nb, fcc Rh and fcc Cu.", "Our list of phases has no other structure of this formula, so none was compared."], "structure": {"cell": {"a": 6.722}, "sites": [["Nb", "4a", 0, 0, 0], ["Rh", "4c", 0.25, 0.25, 0.25], ["Cu", "16e", 0.6246, 0.6246, 0.6246]], "relaxed_in": "r²SCAN", "before_relaxation": {"source": "a calculated one from the Alexandria database", "space_group": "F-43m", "cell": {"a": 6.8}, "sites": [["Nb", "4a", 0, 0, 0], ["Rh", "4c", 0.25, 0.25, 0.25], ["Cu", "16e", 0.6246, 0.6246, 0.6246]]}}, "values": {"formation_energy_eV_per_atom": -0.145, "energy_above_hull_meV_per_atom": 6, "cohesive_energy_eV_per_atom": 4.72, "band_gap_eV": 0.0, "states_at_fermi_level_per_eV_per_atom": 0.2, "unenhanced_sommerfeld_coefficient_mJ_per_K2_per_mol_of_atoms": 0.46, "density_g_per_cm3": 9.84, "volume_Å3_per_atom": 12.66, "magnetic_order": "none", "dimensions_of_bonding": 3, "is_polar": false, "nearest_neighbours_Å": {"Cu–Cu": 2.37, "Nb–Cu": 2.79, "Rh–Cu": 2.79}, "neighbours": {"Nb": "12 Cu at 2.79 Å and 4 Rh at 2.91 Å", "Rh": "12 Cu at 2.79 Å and 4 Nb at 2.91 Å", "Cu": "6 Cu (3 at 2.37 and 3 at 2.38 Å), 3 Rh at 2.79 Å and 3 Nb at 2.79 Å [icosahedron]"}, "lowest_mixture_of_other_formulas": [{"formula": "Cu", "share_of_atoms": 0.667}, {"formula": "NbRh", "space_group": "P4/mmm", "share_of_atoms": 0.333, "formation_energy_eV_per_atom": -0.452, "structure_is_from": "the Materials Project"}], "energy_above_that_mixture_meV_per_atom": 6}, "notes_on_the_results": {"notes": ["The relaxed crystal is itself among the listed phases, one from Alexandria.", "No lower state came from starting with parallel or opposed spins.", "It has no gap, as the valence and conduction bands overlap, by at least 0.47 eV."]}, "run_times": {"relaxation_and_ground_state": ["The learned potential PET-MAD, first guess at the structure, which DFT may not use (6 atoms): 10 s on 4 vCPUs (AMD EPYC).", "r²SCAN single point, 9 runs: from 5 s (6 atoms, 5×5×5 k-mesh, spin-polarised) to 23 s (12 atoms, 256 k-points, spin-polarised, light settings) on 4 vCPUs (AMD EPYC), summing to 88 s.", "r²SCAN relaxation (6 atoms, 8×8×8 k-mesh, 4 steps): 10 s on 4 vCPUs (AMD EPYC).", "r²SCAN single point with band energies, 3 runs (6 atoms, 8×8×8 k-mesh): from 7 s (bands at 6 k-points) to 27 s (bands at 332 k-points) on 4 vCPUs (AMD EPYC), summing to 46 s.", "Together these used 10 vCPU-minutes."]}}